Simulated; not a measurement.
{"formula": "TaV2B", "space_group": "Cmcm", "property": "orbital make-up of the electronic states", "method": {"name": "r²SCAN, with Löwdin's projections of the states", "program": "our DFT code", "known_error": "In our tests on 61 crystals, our DFT code and VASP agreed within 0.05 eV on a centre and 1 point on a share nine times in ten, but another choice of orbitals often changes a share by 10 to 60% of itself, and typically moves a centre by 0.1 eV, or by 0.3 for an early metal's d and 0.7 for a metal's p."}, "notes": ["Our DFT code projects the states on free atoms' orbitals, made orthogonal by Löwdin's method, and our own script averages over energy, so counts and shares are approximate.", "A shell's centre is the mean energy of the middle 80% of its filled states, over all its element's atoms, and its marks are the means around their 10% and 90% points. Its count includes its share of the bonds, so a formally empty shell has one too.", "Energies are from the Fermi level, and states are counted down to −17 eV. A shell may have gaps between its marks, so its centre is a mean and needn't be a level. Weight in a distant band can pull a mark far out, and the centre too.", "Densities of states are of both spins, and are converged to about 5%, except beside narrow peaks and in dips. Those at the Fermi level are averaged over about 0.1 eV, so beside a steep edge they take in its tail.", "The rest of the states lies in shells that aren't named, such as most elements' outer s, or in no orbital, as between the atoms. Most metals' empty p shells aren't projected on, so their neighbours' counts and shares take in part of that weight.", "These states are calculated without spin–orbit coupling, which would split Ta 5d."], "structure": {"cell": {"a": 3.174, "b": 8.898, "c": 7.046}, "sites": [["Ta", "4c", 0, 0.0496, 0.25], ["V", "8f", 0, 0.348, 0.0544], ["B", "4c", 0, 0.762, 0.25]], "relaxed_in": "r²SCAN", "starting_structure": "a calculated one from the Alexandria database"}, "values": {"filled_shells": {"Ta 5d": {"electrons_per_atom": 4.0, "centre_eV": -2.06, "lower_mark_eV": -4.9, "upper_mark_eV": -0.6}, "V 3d": {"electrons_per_atom": 3.9, "centre_eV": -1.6, "lower_mark_eV": -4.1, "upper_mark_eV": -0.4}, "B 2p": {"electrons_per_atom": 2.8, "centre_eV": -2.94, "lower_mark_eV": -4.9, "upper_mark_eV": -0.9}}, "states_at_the_fermi_level_per_eV_per_atom": 0.68, "mean_states_per_eV_per_atom_in_ranges_from_the_fermi_level": {"−1.5 to 0 eV": 1.11, "−0.3 to 0 eV": 0.55, "0 to 0.3 eV": 0.68, "0 to 1.5 eV": 0.55}, "shares_at_the_fermi_level_percent": {"V 3d": 75, "Ta 5d": 15, "B 2p": 4, "the rest": 6}, "states_at_the_fermi_level_per_eV_per_atom_of_its_element": {"Ta 5d": 0.41, "V 3d": 1.02, "B 2p": 0.1}}, "ground_state": {"method": "r²SCAN", "program": "our DFT code", "energy_above_hull_meV_per_atom": 72, "magnetic_order": "none"}, "notes_on_the_results": {"notes": ["Within 1.5 eV of the Fermi level the density of states, per eV and atom and averaged over about 0.1 eV, is highest (1.54) at −0.55 eV. It stays above half of that from −2.03 to −0.33 eV, which reaches beyond those 1.5 eV. Within 1.5 eV of the Fermi level it is lowest (0.36) at +0.65 eV."]}, "run_times": {"this_property": ["Our DFT code, r²SCAN single point with density of states (8 atoms, 720 k-points, 4,840-point k-mesh for the density of states): 22 s on 16 vCPUs (AMD EPYC)."]}}